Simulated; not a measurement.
{"formula": "Ba3B2S6", "space_group": "C2/m", "property": "electric field gradients and quadrupole couplings", "method": {"name": "r²SCAN+rVV10", "program": "dft", "known_error": "In our tests on 74 crystals, 83 quadrupole couplings of various elements lay typically 10% from the measured ones, and within 25% four times in five, though small ones can be far off."}, "notes": ["The gradients are for atoms at rest. Vzz is the tensor's principal value of largest size. A coupling is the size of eQVzz/h, for the isotope's tabulated quadrupole moment Q (Stone, IAEA, INDC(NDS)-0833, 2021). A site's number counts its element's sites in the structure's order.", "The remaining notes are on the crystal's structure and ground state.", "The gap in r²SCAN+rVV10 is typically 20 to 30% too narrow, by our tests."], "caution": "Some of these results are doubtful; see the notes after them.", "values": {"sites": {"Ba1": {"Vzz_1e21_V_per_m2": -6.29, "asymmetry": 0.49, "isotope": "137Ba", "quadrupole_coupling_size_MHz": 35.9, "highest_NQR_line_MHz": 18.6}, "Ba2": {"Vzz_1e21_V_per_m2": 9.77, "asymmetry": 0.26, "isotope": "137Ba", "quadrupole_coupling_size_MHz": 55.7, "highest_NQR_line_MHz": 28.2}, "B": {"Vzz_1e21_V_per_m2": 2.34, "asymmetry": 0.27, "Vzz_axis": "at 85° to its shortest bond (to S)", "isotope": "11B", "quadrupole_coupling_size_MHz": 2.29, "highest_NQR_line_MHz": 1.16}, "S1": {"Vzz_1e21_V_per_m2": 8.13, "asymmetry": 0.8, "isotope": "33S", "quadrupole_coupling_size_MHz": 13.6, "highest_NQR_line_MHz": 7.52}, "S2": {"Vzz_1e21_V_per_m2": -8.3, "asymmetry": 0.9, "isotope": "33S", "quadrupole_coupling_size_MHz": 13.9, "highest_NQR_line_MHz": 7.86}}}, "structure": {"cell": {"a": 7.243, "b": 6.671, "c": 12.168, "beta": 101.53}, "sites": [["Ba", "2a", 0, 0, 0], ["Ba", "4i", 0.1754, 0, 0.3542], ["B", "4i", 0.2562, 0, 0.7626], ["S", "4i", 0.3041, 0, 0.6179], ["S", "8j", 0.2023, 0.2325, 0.8254]], "relaxed_in": "r²SCAN+rVV10", "starting_structure": "a calculated one from the Alexandria database"}, "ground_state": {"method": "r²SCAN+rVV10", "program": "dft", "energy_above_hull_meV_per_atom": 64, "magnetic_order": "none"}, "notes_on_the_results": {"notes": ["By Löwdin's projections, B's p orbital along the axis of Vzz holds 0.63 electrons, and the two across it 0.83 each on average. These counts move charge from anions to cations, so they compare only between sites with like neighbours, and to about 0.03 electron. In our tests such counts followed large changes of a gradient, but not always those of about 10%.", "Where the asymmetry is near 1, Vzz's sign and axis say little.", "The remaining notes are on the crystal's structure and ground state.", "Another structure of this formula, one built by analogy with a form of Sr₃B₂S₆, in space group C2/c, lies 53 meV per atom below the crystal."]}, "run_times": {"this_property": ["r²SCAN+rVV10 single point with electric field gradients (11 atoms, 147 k-points): 7 s on 16 vCPUs (AMD EPYC).", "r²SCAN+rVV10 single point (11 atoms, 147 k-points): 12 s on 16 vCPUs (AMD EPYC).", "Together these used 5.1 vCPU-minutes."]}}